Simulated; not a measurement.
{"formula": "C12H14O2S", "space_group": "P2_1", "property": "relaxed structure and formation energy", "method": {"name": "r²SCAN+rVV10", "program": "dft", "known_error": "On molecular and organic crystals with hydrogen in our tests, none with a Hubbard U, it put 14 formation energies 0.1 eV per atom below their measured enthalpies, and made volumes 5% too small, on average. Its competing phases and elements may have used any of our builds. Put on one zero, their energies agreed within 0.13 meV per atom in nine of ten, but about one magnetic run in fifty ended in another state."}, "notes": ["The hull is built from a list of measured and predicted phases of these elements, in the same method. Most of those were relaxed by a learned potential and then loosely by DFT, which in a few left the potential's cell as it was.", "The formation energy leaves out zero-point energy, which matters with so much hydrogen.", "The cohesive energy is relative to free atoms, and not to free molecules.", "An organic compound can lie far above the hull and still keep, since its bonds change only over high barriers.", "The groups are judged by their atoms' distances, and leave out bonds to metals.", "A label such as C1 counts that element's sites, in the structure's order.", "The formation energy is relative to graphite, H₂ molecules, O₂ molecules and orthorhombic S₈.", "Our list of phases has no other structure of this formula, so none was compared.", "In a crystal of molecules, the gap in r²SCAN+rVV10 was typically 35 to 45% narrower than by G₀W₀ in our tests."], "structure": {"cell": {"a": 8.202, "b": 5.803, "c": 11.081, "beta": 105.36}, "sites": [["C", "2a", 0.0109, 0.016, 0.2501], ["C", "2a", 0.0074, 0.8192, 0.1613], ["C", "2a", 0.0026, 0.9223, 0.615], ["C", "2a", 0.1412, 0.2856, 0.4152], ["C", "2a", 0.1351, 0.6526, 0.7746], ["C", "2a", 0.1483, 0.0827, 0.3503], ["C", "2a", 0.1435, 0.8522, 0.708], ["C", "2a", 0.1623, 0.6768, 0.1668], ["C", "2a", 0.295, 0.7918, 0.1101], ["C", "2a", 0.3666, 0.0172, 0.1735], ["C", "2a", 0.4347, 0.6162, 0.1131], ["C", "2a", 0.4588, 0, 0.3115], ["H", "2a", 0.0046, 0.0822, 0.565], ["H", "2a", 0.1183, 0.5192, 0.1143], ["H", "2a", 0.2499, 0.3335, 0.4904], ["H", "2a", 0.2235, 0.6268, 0.2636], ["H", "2a", 0.2413, 0.5974, 0.8499], ["H", "2a", 0.2317, 0.8355, 0.0127], ["H", "2a", 0.2577, 0.9547, 0.7291], ["H", "2a", 0.2677, 0.1481, 0.1591], ["H", "2a", 0.3855, 0.4713, 0.0516], ["H", "2a", 0.4579, 0.0828, 0.1255], ["H", "2a", 0.4373, 0.3761, 0.6709], ["H", "2a", 0.4596, 0.1935, 0.9154], ["H", "2a", 0.5065, 0.1683, 0.35], ["H", "2a", 0.4834, 0.5478, 0.2079], ["O", "2a", 0.1233, 0.2785, 0.9196], ["O", "2a", 0.4181, 0.0139, 0.5407], ["S", "2a", 0.333, 0.9073, 0.4168]], "relaxed_in": "r²SCAN+rVV10", "before_relaxation": {"source": "a measured one from the Crystallography Open Database", "space_group": "P2_1", "cell": {"a": 8.404, "b": 5.997, "c": 11.139, "beta": 106.37}, "sites": [["C", "2a", 0.0111, 0, 0.2487], ["C", "2a", 0.0147, 0.8045, 0.1632], ["C", "2a", 0.0185, 0.8926, 0.6219], ["C", "2a", 0.1271, 0.2706, 0.4118], ["C", "2a", 0.137, 0.6238, 0.7812], ["C", "2a", 0.1427, 0.0725, 0.3504], ["C", "2a", 0.1514, 0.8166, 0.7168], ["C", "2a", 0.1698, 0.6746, 0.1722], ["C", "2a", 0.296, 0.7895, 0.1158], ["C", "2a", 0.3576, 0.0165, 0.1754], ["C", "2a", 0.4402, 0.6313, 0.1224], ["C", "2a", 0.4486, 0.0133, 0.3149], ["H", "2a", 0.027, 0.0281, 0.5799], ["H", "2a", 0.1386, 0.5296, 0.1295], ["H", "2a", 0.2178, 0.3225, 0.4777], ["H", "2a", 0.2246, 0.643, 0.2615], ["H", "2a", 0.2289, 0.5742, 0.847], ["H", "2a", 0.2392, 0.8168, 0.0253], ["H", "2a", 0.253, 0.8968, 0.7379], ["H", "2a", 0.2609, 0.1173, 0.1622], ["H", "2a", 0.3992, 0.4976, 0.0726], ["H", "2a", 0.4327, 0.0813, 0.1303], ["H", "2a", 0.4525, 0.4166, 0.6725], ["H", "2a", 0.4775, 0.2059, 0.9109], ["H", "2a", 0.4887, 0.1661, 0.3403], ["H", "2a", 0.4917, 0.5885, 0.2096], ["O", "2a", 0.1127, 0.2594, 0.9177], ["O", "2a", 0.411, 0.0286, 0.5425], ["S", "2a", 0.3305, 0.9176, 0.4194]]}}, "values": {"formation_energy_eV_per_atom": -0.154, "energy_above_hull_meV_per_atom": 178, "cohesive_energy_eV_per_atom": 4.77, "band_gap_eV": 2.57, "gap_is_direct": false, "least_direct_gap_eV": 2.67, "density_g_per_cm3": 1.45, "volume_Å3_per_atom": 8.77, "magnetic_order": "none", "covalent_groups_of_non_metals_per_formula_unit": {"C12H14O2S": 1}, "dimensions_of_bonding": 0, "is_polar": true, "nearest_neighbours_Å": {"C–H": 1.08, "C–O": 1.22, "C–C": 1.38, "O–S": 1.5}, "neighbours": {"C1": "3 C (1 at 1.40, 1 at 1.41 and 1 at 1.50 Å)", "C2": "1 O at 1.22 Å and 2 C at 1.50 Å", "C3, C4, C5 and C7": "1 H at 1.08 Å and 2 C at 1.38 to 1.40 Å (C–C–C 119 to 122°)", "C6": "2 C at 1.39 and 1.41 Å (120° apart) and 1 S at 1.81 Å", "C8 and C10": "2 H at 1.09 to 1.10 Å (105 to 108° apart) and 2 C at 1.50 to 1.54 Å (C–C–C 115 to 116°)", "C9": "1 H at 1.10 Å and 3 C (2 at 1.53 and 1 at 1.54 Å)", "C11": "3 H at 1.09 Å and 1 C at 1.53 Å", "C12": "2 H at 1.09 and 1.10 Å (110° apart), 1 C at 1.52 Å and 1 S at 1.83 Å (C–C–S 117°)", "H1, H2, H3, H4, H5, H6, H7, H8, H9, H10, H11, H12, H13 and H14": "1 C at 1.08 to 1.10 Å", "O1": "1 C at 1.22 Å", "O2": "1 S at 1.50 Å", "S": "1 O at 1.50 Å and 2 C at 1.81 and 1.83 Å"}, "lowest_mixture_of_other_formulas": [{"formula": "CH4", "space_group": "I-43m", "share_of_atoms": 0.431, "formation_energy_eV_per_atom": -0.258, "structure_is_from": "the Materials Project"}, {"formula": "C", "share_of_atoms": 0.328}, {"formula": "H2O", "space_group": "R-3", "share_of_atoms": 0.207, "formation_energy_eV_per_atom": -1.067, "structure_is_from": "the Materials Project"}, {"formula": "S", "share_of_atoms": 0.035}], "energy_above_that_mixture_meV_per_atom": 178}, "measured": ["Measured at 150 K: a = 8.404 Å, b = 5.997 Å, c = 11.139 Å and β = 106.37° (Journal of the American Chemical Society, 2009; COD 4104416). The relaxed volume is 5.6% smaller. In the measured cell, the relaxed fractional coordinates put every atom but H within 0.20 Å of its measured place, and every H within 0.35 Å. A measured place of H is often rough, above all where it was found with X-rays, which hardly see H and put it too near the atom that it is bonded to."], "notes_on_the_results": {"notes": ["DFT reaches this structure both by itself and after a learned potential has taken the relaxation's first steps. No distortion of lower symmetry was looked for, except any that an order of spins or orbitals brings, so the crystal may be unstable against one.", "Its volume ends 6% smaller than in the measured structure from which it began. The calculation leaves out thermal and zero-point expansion.", "The strongest bonds, judged by their lengths, form separate C₁₂H₁₄O₂S groups, and the shortest contact between those is H–H at 2.12 Å. Between atoms other than H it is O–S at 3.02 Å.", "No moments survive from a start with parallel spins.", "The band gap is indirect, from the zone-boundary point k = (0.5, 0, 0) to a point near k = (0.46, 0.47, −0.06). The least direct gap lies at a point near k = (0.5, 0.4, −0.24). Here k is in the reciprocal axes of the conventional cell."]}, "run_times": {"relaxation_and_ground_state": ["The learned potential PET-MAD, first guess at the structure, which DFT may not use (58 atoms): 44 s on 4 vCPUs (AMD EPYC).", "r²SCAN+rVV10 single point, 2 runs (58 atoms, 24 k-points, spin-polarised): 41 to 43 s each on 16 vCPUs (Intel Xeon).", "r²SCAN+rVV10 relaxation, 5 runs (58 atoms): from 12 s (24 k-points, 2 steps) to 45 s (24 k-points, 15 steps) on 16 vCPUs (Intel Xeon), summing to 2.3 min.", "r²SCAN+rVV10 single point with band energies, 3 runs (58 atoms, 24 k-points): from 14 s (bands at 23 k-points) to 60 s (bands at 57 k-points) on 16 vCPUs (Intel Xeon), summing to 99 s.", "Together these used 89 vCPU-minutes."]}}